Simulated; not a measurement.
{"formula": "ScAg5Zn6", "space_group": "Immm", "property": "relaxed structure and formation energy", "method": {"name": "r²SCAN", "program": "dft", "known_error": "On alloys and other crystals with few anions or none in our tests, it missed measured formation enthalpies by 0.05 eV per atom and volumes by 1.5% on average. Its competing phases and elements may have used any of our builds. Put on one zero, their energies agreed within 0.13 meV per atom in nine of ten, but about one magnetic run in fifty ended in another state."}, "notes": ["A learned potential took the relaxation's first steps, and DFT finished it. No distortion of lower symmetry was looked for, except any that an order of spins or orbitals brings, so the crystal may be unstable against one.", "The hull is built from a list of measured and predicted phases of these elements, in the same method. Most of those were relaxed by a learned potential and then loosely by DFT, which in a few left the potential's cell as it was.", "In our tests the cohesive energies of 22 transition metals missed by 0.4 eV per atom on average, and a compound carries its elements' errors in proportion.", "The states at the Fermi level are averaged over about 0.1 eV.", "A label such as Ag1 counts that element's sites, in the structure's order.", "The formation energy is relative to hcp Sc (ferromagnetic in r²SCAN, unlike the real metal; the moments lower that metal by about 40 meV per Sc atom), fcc Ag and hcp Zn.", "Our list of phases has no other structure of this formula, so none was compared."], "values": {"formation_energy_eV_per_atom": -0.081, "energy_above_hull_meV_per_atom": 68, "cohesive_energy_eV_per_atom": 2.35, "band_gap_eV": 0.0, "states_at_fermi_level_per_eV_per_atom": 0.33, "unenhanced_sommerfeld_coefficient_mJ_per_K2_per_mol_of_atoms": 0.78, "density_g_per_cm3": 8.44, "volume_Å3_per_atom": 16.02, "magnetic_order": "none", "dimensions_of_bonding": 3, "is_polar": false, "nearest_neighbours_Å": {"Ag–Zn": 2.69, "Sc–Zn": 2.84}, "neighbours": {"Sc": "8 Zn (4 at 2.84 and 4 at 2.93 Å) and 4 Ag at 2.86 Å [cuboctahedron]", "Ag1": "8 Zn (4 at 2.69 and 4 at 2.76 Å) and 4 Ag at 3.00 Å [cuboctahedron]", "Ag2": "8 Zn (2 at 2.72 and 6 at 2.77 Å) and 4 Ag (2 at 2.87 and 2 at 3.00 Å) [cuboctahedron]", "Ag3": "8 Zn (2 at 2.72, 2 at 2.79 and 4 at 2.92 Å), 2 Sc at 2.86 Å and 2 Ag at 2.87 Å [cuboctahedron]", "Zn1": "6 Ag (2 at 2.76, 2 at 2.77 and 2 at 2.79 Å), 4 Zn at 2.92 Å and 2 Sc at 2.93 Å [cuboctahedron]", "Zn2": "7 Ag at 2.69 to 2.92 Å, 1 Sc at 2.84 Å and 4 Zn (2 at 2.89 and 2 at 2.92 Å) [cuboctahedron]"}, "lowest_mixture_of_other_formulas": [{"formula": "Sc3Zn17", "space_group": "Im-3", "share_of_atoms": 0.556, "formation_energy_eV_per_atom": -0.263, "structure_is_from": "the Materials Project"}, {"formula": "Ag", "share_of_atoms": 0.361}, {"formula": "Ag2Zn", "space_group": "P-62m", "share_of_atoms": 0.083, "formation_energy_eV_per_atom": -0.038, "structure_is_from": "Alexandria"}], "energy_above_that_mixture_meV_per_atom": 68}, "structure": {"cell": {"a": 4.238, "b": 7.571, "c": 11.982}, "sites": [["Sc", "2a", 0, 0, 0], ["Ag", "2d", 0.5, 0, 0.5], ["Ag", "4i", 0, 0, 0.3224], ["Ag", "4j", 0.5, 0, 0.1606], ["Zn", "4h", 0, 0.2337, 0.5], ["Zn", "8l", 0, 0.2641, 0.1682]], "relaxed_in": "r²SCAN", "before_relaxation": {"source": "a calculated one from the Alexandria database", "space_group": "Immm", "cell": {"a": 4.232, "b": 7.748, "c": 12.2}, "sites": [["Sc", "2a", 0, 0, 0], ["Ag", "2d", 0.5, 0, 0.5], ["Ag", "4i", 0, 0, 0.3247], ["Ag", "4j", 0.5, 0, 0.1625], ["Zn", "4h", 0, 0.2385, 0.5], ["Zn", "8l", 0, 0.2616, 0.1671]]}}, "notes_on_the_results": {"notes": ["No lower state came from starting with parallel or opposed spins."]}, "run_times": {"relaxation_and_ground_state": ["The learned potential PET-MAD, first guess at the structure, which DFT may not use (12 atoms): 15 s on 4 vCPUs (Intel Xeon).", "r²SCAN single point, 7 runs (12 atoms): from 8 s (189 k-points, light settings) to 24 s (189 k-points, spin-polarised, light settings) on 4 vCPUs (AMD EPYC), summing to 1.8 min.", "r²SCAN single point, 4 runs: from 11 s (12 atoms, 480 k-points) to 30 s (24 atoms, 144 k-points, spin-polarised, light settings) on 16 vCPUs (AMD EPYC), summing to 82 s.", "r²SCAN relaxation, 2 runs (12 atoms): 14 s (225 k-points, 6 steps) and 23 s (480 k-points, 5 steps) on 16 vCPUs (AMD EPYC).", "r²SCAN single point with band energies (12 atoms, 288 k-points, bands at 193 k-points): 15 s on 16 vCPUs (AMD EPYC).", "Together these used 44 vCPU-minutes."]}}